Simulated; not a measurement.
{"formula": "IrP3", "space_group": "Im-3", "property": "point defect", "of": {"defect": "Ir vacancy"}, "method": {"name": "HSE06 supercell at one k-point, with the atoms held where r²SCAN left them after a search in PBEsol, and corrected for its size", "program": "VASP 6.6.1, with our DFT code for the band gap and the permittivities, and pydefect 0.10.1 for the correction", "known_error": "This sort of defect wasn't checked systematically, but donors' levels deeper than 0.1 eV were 0.3 eV from measured ones on average, and anion vacancies' 0.5 eV."}, "caution": "Some of these results are doubtful; see the notes after them.", "structure": {"cell": {"a": 8.043}, "sites": [["Ir", "8c", 0.25, 0.25, 0.25], ["P", "24g", 0, 0.1392, 0.3542]], "relaxed_in": "r²SCAN", "starting_structure": "a calculated one from the Materials Project"}, "values": {"host_band_gap_eV": 0.72}, "ground_state": {"method": "r²SCAN", "program": "our DFT code", "energy_above_hull_meV_per_atom": 0, "magnetic_order": "none"}, "notes_on_the_results": {"notes": ["Charges from +3 to −3 were calculated, in a supercell of 64 atoms whose images lie 11.4 Å apart. There, at one mean-value k-point, away from Γ, VASP relaxed 21 defect structures with PBEsol, and then, with r²SCAN, the best at each charge that the defect held. A relaxation stops, often at its first step in the second functional, once it is predicted to gain under 4 meV more in the first or 8 meV in the second, and that gain is counted. One that runs out of steps may have up to 50 meV left. The size correction (after Kumagai and Oba) uses a static permittivity of 15.9.", "VASP then ran HSE06 on two of the defect's structures and on the perfect cell, with the atoms held. Those are the states that were stable in r²SCAN or might become so, and the hybrid hasn't tested any other charge. The valence-band top is the perfect cell's highest level, moved by r²SCAN's step from its k-point to the true top, and the gap of 0.7 eV is HSE06's by our DFT code. These values leave out spin–orbit coupling, which widens the ground state's gap by 0.06 eV.", "A carrier is widely spread in the hybrid. In so small a cell its exchange with itself and the size correction then make its level too deep, so that isn't settled. In our tests such acceptors came out 0.15 to 0.35 eV deeper than measured.", "As the Fermi level rises through the gap, the defect's charge seems to go from 0 to −1, then −2, then −3. (0/−1) isn't settled: at a charge of 0, a further hole may well be held like the one before it, but this method can't show by how much. (−1/−2) isn't settled: at a charge of −1, a further hole may well be held like the one before it, but this method can't show by how much. (−2/−3) isn't settled, and came out 0.09 eV above the valence-band top and 0.63 eV below the conduction-band bottom. It isn't known whether the defect can turn positive.", "Counting from the valence-band top, the study from r²SCAN's energies, in the same gap, has (0/−1) shallow, under 0.01 eV from the valence-band top by a hydrogen-like model; (−1/−2) shallow, about 0.035 eV from the valence-band top by a hydrogen-like model; (−2/−3) shallow, about 0.079 eV from the valence-band top by a hydrogen-like model.", "At a charge of −2, with one unpaired electron and 47% of the atoms' spin on six P and one Ir, its 6 nearest P (at first 2.35 Å away) move about 0.05 Å inwards. At a charge of −3, its 6 nearest P (at first 2.35 Å away) move about 0.05 Å inwards.", "At a charge of −2 a carrier has a wide orbital, which in so small a cell gains up to 0.13 eV too much by exchange with itself, so it may be bound that much less.", "The study in r²SCAN has these doubts, which the hybrid hasn't tested. Two or more of the vacancy's holes can bond the anions around it in many ways, and the search began from few of those. In our tests on cations' vacancies a wider one lowered some states by over 1 eV, and changed the stable charges of 25 of 38, mostly by adding a positive one low in the gap. So at the charges that hold that many holes the energy may be too high, and a stable charge or a level may be missing or wrong.", "The remaining notes are on the crystal's structure and ground state.", "In r²SCAN, a gap as narrow as this crystal's is often half the real one, or less."]}, "run_times": {"this_property": ["Our DFT code, r²SCAN single point (16 atoms, 32 k-points): 8 s on 4 vCPUs (AMD EPYC).", "Our DFT code, HSE06 single point with band energies (16 atoms, 4×4×4 k-mesh, bands at 2 k-points): 63 s on 16 vCPUs (AMD EPYC).", "Our DFT code, r²SCAN single point with band energies (16 atoms, 5×5×5 k-mesh, bands at 4 k-points): 10 s on 4 vCPUs (AMD EPYC).", "Our DFT code, r²SCAN DFPT Γ-point phonons, permittivity and Born charges with their ground state (16 atoms, 6×6×6 k-mesh, further k-points of its own for the field's response): 79 s on 16 vCPUs (AMD EPYC).", "pydefect, finite-size charge corrections, 26 runs: 2 to 3 s each on 4 vCPUs (AMD EPYC), summing to 65 s.", "Its runs, timed or not, include those on the perfect crystal, and the semilocal search for the defect's structures."]}}